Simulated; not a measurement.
{"material": "β-AlIn₀.₅Ga₀.₅O₃/β-Al₀.₅Ga₁.₅O₃ on β-AlIn₀.₅Ga₀.₅O₃(001)", "family": "junctions of β-Ga₂O₃'s alloys", "design": {"substrate": "beta-AlIn0.5Ga0.5O3", "face": "001", "first": "beta-AlIn0.5Ga0.5O3", "second": "beta-Al0.5Ga1.5O3"}, "junction": "β-AlIn₀.₅Ga₀.₅O₃/β-Al₀.₅Ga₁.₅O₃ on β-AlIn₀.₅Ga₀.₅O₃(001)", "structure": "β-gallia", "substrate": "β-AlIn₀.₅Ga₀.₅O₃", "face": "(001)", "method": {"program": "dft", "version": "0.2.0 for most permittivities and relaxations of superlattices", "settings": "PAW at 520 eV. Each layer is relaxed in r²SCAN as a strained bulk crystal. Its band edges are those of a dielectric-dependent hybrid, which is PBE0 with its share of exact exchange set once to the inverse of the layer's electronic permittivity in r²SCAN. r²SCAN adds the shifts from a finer k-mesh and from spin–orbit coupling. The potentials at the atoms of an r²SCAN superlattice line up the two layers, whose middles are held while the interfaces relax, and the barriers are the mean of its two interfaces'."}, "check_against_measurements": {"summary": "The barrier for electrons was compared with 10 measured junctions of β-(Al,Ga)₂O₃ on β-Ga₂O₃ (Bhuiyan et al., 2020, 2021 and 2023; Wakabayashi et al., 2018), each a valence offset from photoemission plus measured gaps, with up to 52% Al, which was rounded to eighths. Its mean error was 0.07 eV in a value and 0.12 eV in a change between two junctions, but nine of the ten come from one laboratory and are uncertain by 0.15 to 0.2 eV, and four are on (100), which isn't offered here since its calculated value depends by up to 0.2 eV on where the alloy's cell is cut. The barrier for holes, on which the type of alignment rests, failed its check, and the face's effect, alloys with In or more Al, other substrates and the gaps are unchecked.", "properties": {"barrier for electrons": {"bar": "met", "least_change_taken_as_resolved": "0.2 eV"}}, "failed": {"barrier for holes": "an error in a change of 0.133 eV, against a bar of 0.06 and 0.125 for predicting no change"}}, "warnings": "An alloy is one small ordered cell, the interfaces are undoped, and the atoms don't vibrate. Whether a layer could be grown, or would relax its strain, separate or take another structure, is untested.", "definitions": "The barrier for electrons is the second layer's conduction edge less the first's, and that for holes is the first's valence edge less the second's. Of the four methods, the last is the result, and the only one that the check against measurements speaks of. The substrate only sets the lattice in the plane. Strain is positive under tension, against a lattice that in an alloy is interpolated linearly between calculated ones.", "barriers_from_the_first_layer_into_the_second_eV": {"r²SCAN": {"electrons": 0.113, "holes": 0.026}, "HSE06": {"electrons": 0.175, "holes": 0.015}, "dielectric-dependent hybrid": {"electrons": 0.141, "holes": -0.073}, "that hybrid with spin–orbit coupling": {"electrons": 0.141, "holes": -0.074}}, "calculated_alignment": "between straddling and staggered, as one barrier is under 0.1 eV", "layers": [{"material": "β-AlIn₀.₅Ga₀.₅O₃", "is_an_ordered_model_of_an_alloy": true, "strains_along_the_cell_vectors_in_the_plane_percent": [0.0, 0.0], "principal_strains_in_the_plane_percent": [0.0, 0.0], "strain_along_the_growth_percent": 0.45, "mean_bonds_A": {"In–O": 2.138, "Al–O": 1.979, "Al–O in tetrahedra": 1.793, "Ga–O in tetrahedra": 1.835}, "electronic_permittivity_r2scan": 3.44, "share_of_exact_exchange": 0.291, "orbitals_of_the_edges_r2scan": {"valence": {"O 2p": 0.969, "Al 3p": 0.018}, "conduction": {"O 2s": 0.265, "O 2p": 0.128, "In 5s": 0.24, "In 5p": 0.02, "Al 3s": 0.104, "Al 3p": 0.01, "Ga 4s": 0.23}}, "gap_eV": {"r²SCAN": 2.924, "HSE06": 3.997, "dielectric-dependent hybrid": 5.128, "that hybrid with spin–orbit coupling": 5.13}, "structure_before_relaxing_A": {"symbols": ["O", "O", "O", "O", "O", "O", "O", "O", "O", "O", "O", "O", "In", "Al", "In", "Al", "Al", "Ga", "Al", "Ga"], "cell": [[12.395, 0.0, 0.0], [0.0, 3.068, 0.0], [-1.304735, 0.0, 5.67084]], "positions": [[1.901654, 0.0, 0.623792], [8.099154, 1.534, 0.623792], [5.812603, 0.0, 1.457406], [12.010103, 1.534, 1.457406], [9.680496, 0.0, 2.478157], [3.482996, 1.534, 2.478157], [1.409769, 0.0, 3.192683], [7.607269, 1.534, 3.192683], [5.277662, 0.0, 4.213434], [-0.919838, 1.534, 4.213434], [9.188611, 0.0, 5.047048], [2.991111, 1.534, 5.047048], [7.771013, 0.0, 1.780644], [1.573513, 1.534, 1.780644], [3.319252, 0.0, 3.890196], [9.516752, 1.534, 3.890196], [11.011979, 0.0, 1.162522], [4.814479, 1.534, 1.162522], [0.078286, 0.0, 4.508318], [6.275786, 1.534, 4.508318]]}, "structure_after_relaxing_A": {"symbols": ["O", "O", "O", "O", "O", "O", "O", "O", "O", "O", "O", "O", "In", "Al", "In", "Al", "Al", "Ga", "Al", "Ga"], "cell": [[12.395, 0.0, 0.0], [0.0, 3.068, 0.0], [-1.273808, 0.0, 5.696453]], "positions": [[1.668031, -0.0, 0.555368], [8.233712, 1.534, 0.56439], [5.716072, -0.0, 1.467347], [11.962625, 1.534, 1.429863], [9.9173, 0.0, 2.590503], [3.283123, 1.534, 2.269557], [1.203892, -0.0, 3.10595], [7.838069, 1.534, 3.426896], [5.405121, 0.0, 4.229105], [-0.841433, 1.534, 4.26659], [9.453162, 0.0, 5.141085], [2.88748, 1.534, 5.132063], [7.846238, 0.0, 1.899898], [1.398801, 1.534, 1.674781], [3.274954, -0.0, 3.796555], [9.722391, 1.534, 4.021672], [11.095834, 0.0, 1.200036], [4.746323, 1.534, 1.134022], [0.025358, -0.0, 4.496417], [6.37487, 1.534, 4.562431]]}}, {"material": "β-Al₀.₅Ga₁.₅O₃", "is_an_ordered_model_of_an_alloy": true, "strains_along_the_cell_vectors_in_the_plane_percent": [2.08, 2.03], "principal_strains_in_the_plane_percent": [2.03, 2.08], "strain_along_the_growth_percent": -1.17, "mean_bonds_A": {"Al–O": 1.962, "Ga–O": 2.01, "Ga–O in tetrahedra": 1.855}, "electronic_permittivity_r2scan": 3.59, "share_of_exact_exchange": 0.278, "orbitals_of_the_edges_r2scan": {"valence": {"O 2p": 0.985, "Ga 3d": 0.01}, "conduction": {"O 2s": 0.302, "O 2p": 0.045, "Al 3s": 0.079, "Ga 4s": 0.565, "Ga 4p": 0.008}}, "gap_eV": {"r²SCAN": 3.064, "HSE06": 4.187, "dielectric-dependent hybrid": 5.195, "that hybrid with spin–orbit coupling": 5.196}, "structure_before_relaxing_A": {"symbols": ["O", "O", "O", "O", "O", "O", "O", "O", "O", "O", "O", "O", "Al", "Ga", "Al", "Ga", "Ga", "Ga", "Ga", "Ga"], "cell": [[12.395, 0.0, 0.0], [0.0, 3.068, 0.0], [-1.364263, 0.0, 5.525137]], "positions": [[1.895106, 0.0, 0.607765], [8.092606, 1.534, 0.607765], [5.797304, 0.0, 1.41996], [11.994804, 1.534, 1.41996], [9.654482, 0.0, 2.414485], [3.456982, 1.534, 2.414485], [1.376255, 0.0, 3.110652], [7.573755, 1.534, 3.110652], [5.233432, 0.0, 4.105177], [-0.964068, 1.534, 4.105177], [9.135631, 0.0, 4.917372], [2.938131, 1.534, 4.917372], [7.752321, 0.0, 1.734893], [1.554821, 1.534, 1.734893], [3.278415, 0.0, 3.790244], [9.475915, 1.534, 3.790244], [10.999776, 0.0, 1.132653], [4.802276, 1.534, 1.132653], [0.030961, 0.0, 4.392484], [6.228461, 1.534, 4.392484]]}, "structure_after_relaxing_A": {"symbols": ["O", "O", "O", "O", "O", "O", "O", "O", "O", "O", "O", "O", "Al", "Ga", "Al", "Ga", "Ga", "Ga", "Ga", "Ga"], "cell": [[12.395, 0.0, 0.0], [0.0, 3.068, 0.0], [-1.419103, 0.0, 5.527697]], "positions": [[1.862299, -0.0, 0.605966], [7.98426, 1.534, 0.628536], [5.843011, 0.0, 1.440303], [11.999102, 1.534, 1.44445], [9.551121, -0.0, 2.357934], [3.453624, 1.534, 2.435899], [1.424776, 0.0, 3.169763], [7.522273, 1.534, 3.091797], [5.132886, -0.0, 4.087394], [-1.023205, 1.534, 4.083247], [9.113598, 0.0, 4.921731], [2.991637, 1.534, 4.899161], [7.697849, -0.0, 1.724163], [1.554541, 1.534, 1.751797], [3.278048, 0.0, 3.803533], [9.421356, 1.534, 3.7759], [10.999869, -0.0, 1.164662], [4.839789, 1.534, 1.158048], [-0.023972, 0.0, 4.363035], [6.136107, 1.534, 4.369648]]}}], "superlattice": {"thicknesses_A": {"β-Al₀.₅Ga₁.₅O₃": 13.8, "β-AlIn₀.₅Ga₀.₅O₃": 14.2}, "atoms_held": [1, 4, 7, 10, 13, 16, 19, 21, 23, 25, 26, 28, 31, 34, 37, 39, 41, 44, 46, 48, 51, 53, 54, 56, 58, 60, 63, 66, 69, 72, 75, 78, 80, 82, 85, 88, 91, 93, 95, 98], "structure_before_relaxing_A": {"symbols": ["O", "O", "O", "O", "O", "O", "O", "O", "O", "O", "O", "O", "O", "O", "O", "O", "O", "O", "O", "O", "O", "O", "O", "O", "O", "O", "O", "O", "O", "O", "Al", "Al", "Al", "Ga", "Ga", "Ga", "Al", "Al", "Ga", "Ga", "Ga", "Ga", "Ga", "Ga", "Ga", "Ga", "Ga", "Ga", "Ga", "Ga", "O", "O", "O", "O", "O", "O", "O", "O", "O", "O", "O", "O", "O", "O", "O", "O", "O", "O", "O", "O", "O", "O", "O", "O", "O", "O", "O", "O", "O", "O", "In", "In", "Al", "Al", "In", "In", "In", "Al", "Al", "Al", "Al", "Al", "Ga", "Ga", "Al", "Al", "Al", "Ga", "Ga", "Ga"], "cell": [[12.395, 0.0, 0.0], [0.0, 3.068, 0.0], [5.662722, 0.0, 28.060375]], "positions": [[1.862299, 0.0, 0.605966], [12.838196, 0.0, 6.133663], [11.419093, 0.0, 11.66136], [7.98426, 1.534, 0.628536], [6.565157, 1.534, 6.156233], [5.146054, 1.534, 11.68393], [5.843011, 0.0, 1.440303], [4.423908, 0.0, 6.968], [3.004805, 0.0, 12.495697], [11.999102, 1.534, 1.44445], [10.579999, 1.534, 6.972147], [9.160896, 1.534, 12.499844], [9.551121, 0.0, 2.357934], [8.132018, 0.0, 7.885631], [6.712915, 0.0, 13.413328], [3.453624, 1.534, 2.435899], [2.034521, 1.534, 7.963596], [13.010418, 1.534, 13.491293], [1.424776, 0.0, 3.169763], [12.400673, 0.0, 8.69746], [7.522273, 1.534, 3.091797], [6.10317, 1.534, 8.619494], [5.132886, 0.0, 4.087394], [3.713783, 0.0, 9.615091], [11.371795, 1.534, 4.083247], [9.952692, 1.534, 9.610944], [9.113598, 0.0, 4.921731], [7.694495, 0.0, 10.449428], [2.991637, 1.534, 4.899161], [13.967534, 1.534, 10.426858], [7.697849, 0.0, 1.724163], [6.278746, 0.0, 7.25186], [4.859643, 0.0, 12.779557], [1.554541, 1.534, 1.751797], [12.530438, 1.534, 7.279494], [11.111335, 1.534, 12.807191], [3.278048, 0.0, 3.803533], [14.253945, 0.0, 9.33123], [9.421356, 1.534, 3.7759], [8.002253, 1.534, 9.303597], [10.999869, 0.0, 1.164662], [9.580766, 0.0, 6.692359], [8.161663, 0.0, 12.220056], [4.839789, 1.534, 1.158048], [3.420686, 1.534, 6.685745], [14.396583, 1.534, 12.213442], [12.371028, 0.0, 4.363035], [10.951925, 0.0, 9.890732], [6.136107, 1.534, 4.369648], [4.717004, 1.534, 9.897345], [9.878369, 0.0, 17.222837], [8.604561, 0.0, 22.91929], [4.04905, 1.534, 17.231859], [15.170242, 1.534, 22.928312], [13.92641, 0.0, 18.134816], [12.652602, 0.0, 23.831269], [7.777963, 1.534, 18.097332], [6.504155, 1.534, 23.793785], [5.732638, 0.0, 19.257972], [16.85383, 0.0, 24.954425], [11.493461, 1.534, 18.937026], [10.219653, 1.534, 24.633479], [10.688038, 0.0, 14.076966], [9.41423, 0.0, 19.773419], [8.140422, 0.0, 25.469872], [4.927215, 1.534, 14.397912], [16.048407, 1.534, 20.094365], [14.774599, 1.534, 25.790818], [14.889267, 0.0, 15.200121], [13.615459, 0.0, 20.896574], [12.341651, 0.0, 26.593027], [8.642713, 1.534, 15.237606], [7.368905, 1.534, 20.934059], [6.095097, 1.534, 26.630512], [6.542308, 0.0, 16.112101], [5.2685, 0.0, 21.808554], [16.389692, 0.0, 27.505007], [12.371626, 1.534, 16.103079], [11.097818, 1.534, 21.799532], [9.82401, 1.534, 27.495985], [16.056576, 0.0, 18.567367], [14.782768, 0.0, 24.26382], [9.609139, 1.534, 18.34225], [8.335331, 1.534, 24.038703], [12.7591, 0.0, 14.767571], [11.485292, 0.0, 20.464024], [10.211484, 0.0, 26.160477], [6.811537, 1.534, 14.992688], [5.537729, 1.534, 20.689141], [16.658921, 1.534, 26.385594], [6.911172, 0.0, 17.867505], [5.637364, 0.0, 23.563958], [12.956661, 1.534, 17.801491], [11.682853, 1.534, 23.497944], [9.509504, 0.0, 15.467433], [8.235696, 0.0, 21.163886], [6.961888, 0.0, 26.860339], [3.464016, 1.534, 15.533447], [14.585208, 1.534, 21.2299], [13.3114, 1.534, 26.926353]]}, "structure_after_relaxing_A": {"symbols": ["O", "O", "O", "O", "O", "O", "O", "O", "O", "O", "O", "O", "O", "O", "O", "O", "O", "O", "O", "O", "O", "O", "O", "O", "O", "O", "O", "O", "O", "O", "Al", "Al", "Al", "Ga", "Ga", "Ga", "Al", "Al", "Ga", "Ga", "Ga", "Ga", "Ga", "Ga", "Ga", "Ga", "Ga", "Ga", "Ga", "Ga", "O", "O", "O", "O", "O", "O", "O", "O", "O", "O", "O", "O", "O", "O", "O", "O", "O", "O", "O", "O", "O", "O", "O", "O", "O", "O", "O", "O", "O", "O", "In", "In", "Al", "Al", "In", "In", "In", "Al", "Al", "Al", "Al", "Al", "Ga", "Ga", "Al", "Al", "Al", "Ga", "Ga", "Ga"], "cell": [[12.395, 0.0, 0.0], [0.0, 3.068, 0.0], [5.662722, 0.0, 28.060375]], "positions": [[1.769597, 0.0, 0.489337], [12.838196, 0.0, 6.133663], [11.356027, 0.0, 11.661911], [8.041402, 1.534, 0.692596], [6.565157, 1.534, 6.156233], [5.206463, 1.534, 11.719497], [5.886772, 0.0, 1.435404], [4.423908, 0.0, 6.968], [3.093818, 0.0, 12.571294], [11.981135, 1.534, 1.468277], [10.579999, 1.534, 6.972147], [9.093998, 1.534, 12.444563], [9.574353, 0.0, 2.370288], [8.132018, 0.0, 7.885631], [6.796118, 0.0, 13.532882], [3.429196, 1.534, 2.429882], [2.034521, 1.534, 7.963596], [13.015799, 1.534, 13.324779], [1.414609, 0.0, 3.141913], [12.400673, 0.0, 8.69746], [7.533804, 1.534, 3.113391], [6.10317, 1.534, 8.619494], [5.126886, 0.0, 4.064607], [3.713783, 0.0, 9.615091], [11.373577, 1.534, 4.107912], [9.952692, 1.534, 9.610944], [9.113598, 0.0, 4.921731], [7.660821, 0.0, 10.439636], [2.991637, 1.534, 4.899161], [14.002956, 1.534, 10.429122], [7.732616, 0.0, 1.780483], [6.278746, 0.0, 7.25186], [4.985874, 0.0, 12.856563], [1.539973, 1.534, 1.667412], [12.530438, 1.534, 7.279494], [10.988787, 1.534, 12.785704], [3.244046, 0.0, 3.796319], [14.253945, 0.0, 9.33123], [9.449611, 1.534, 3.786381], [8.002253, 1.534, 9.303597], [11.006507, 0.0, 1.134877], [9.580766, 0.0, 6.692359], [8.116945, 0.0, 12.217391], [4.863207, 1.534, 1.233667], [3.420686, 1.534, 6.685745], [14.505155, 1.534, 12.185424], [12.371028, 0.0, 4.363035], [10.944041, 0.0, 9.886717], [6.136107, 1.534, 4.369648], [4.735531, 1.534, 9.921171], [9.85091, 0.0, 17.219251], [8.604561, 0.0, 22.91929], [4.115567, 1.534, 17.23568], [15.170242, 1.534, 22.928312], [13.92641, 0.0, 18.134816], [12.648855, 0.0, 23.801155], [7.777963, 1.534, 18.097332], [6.509473, 1.534, 23.809816], [5.732638, 0.0, 19.257972], [16.843224, 0.0, 24.928911], [11.493461, 1.534, 18.937026], [10.232056, 1.534, 24.662906], [10.759533, 0.0, 14.190832], [9.41423, 0.0, 19.773419], [8.160722, 0.0, 25.478096], [4.892207, 1.534, 14.227463], [16.048407, 1.534, 20.094365], [14.757819, 1.534, 25.785027], [14.958377, 0.0, 15.302127], [13.615459, 0.0, 20.896574], [12.386372, 0.0, 26.563127], [8.582633, 1.534, 15.18602], [7.368905, 1.534, 20.934059], [6.076997, 1.534, 26.628836], [6.488277, 0.0, 16.093187], [5.2685, 0.0, 21.808554], [16.330848, 0.0, 27.396373], [12.372477, 1.534, 16.127114], [11.097818, 1.534, 21.799532], [9.915191, 1.534, 27.580383], [16.056576, 0.0, 18.567367], [14.743342, 0.0, 24.259704], [9.609139, 1.534, 18.34225], [8.357168, 1.534, 24.045114], [12.878874, 0.0, 14.833012], [11.485292, 0.0, 20.464024], [10.236225, 0.0, 26.221651], [6.711851, 1.534, 14.958314], [5.537729, 1.534, 20.689141], [16.645149, 1.534, 26.300616], [6.894815, 0.0, 17.859729], [5.637364, 0.0, 23.563958], [12.964386, 1.534, 17.814197], [11.682853, 1.534, 23.497944], [9.472195, 0.0, 15.479664], [8.235696, 0.0, 21.163886], [6.959629, 0.0, 26.824857], [3.556733, 1.534, 15.511891], [14.585208, 1.534, 21.2299], [13.322634, 1.534, 26.983905]]}}, "run_times": ["r²SCAN relaxation of a strained layer in the DFT code, 2 runs (20 atoms): 18 to 41 s each on 16 vCPUs (AMD EPYC, Intel Xeon).", "r²SCAN bands and permittivity of a strained layer in the DFT code, 2 runs (20 atoms): 77 to 92 s each on 16 vCPUs (AMD EPYC, Intel Xeon).", "r²SCAN, HSE06, dielectric-dependent hybrid and spin–orbit levels of a strained layer in the DFT code, 2 runs (20 atoms): 98 to 129 s each on 16 vCPUs (AMD EPYC, Intel Xeon).", "r²SCAN relaxation of the superlattice (100 atoms): 88 s on 16 vCPUs (AMD EPYC)."]}